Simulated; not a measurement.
{"formula": "SiO2", "space_group": "Fd-3m", "property": "large polarons", "method": {"name": "r²SCAN, by Fröhlich's model and Feynman's solution of it, from the band masses, the Born charges and the vibrations at Γ", "program": "dft", "known_error": "In our tests on six simple semiconductors and halides, the electrons' coupling lay within 20% of the value that follows from measurements in five (listed by Devreese, arXiv:cond-mat/0004497) and was half of it in CuCl (whose measured phonon we took from memory), and holes, edges of d or f bands and compounds of Pb, Bi or Po weren't tested."}, "notes": ["Masses are in electron masses, at the polar phonons' energy from each band edge, and α is the Fröhlich coupling. The model leaves out short-range forces, which can trap a carrier whatever its α.", "The remaining notes are on the crystal's structure and ground state.", "The gap in r²SCAN is typically 20 to 30% too narrow, by our tests."], "caution": "Some of these results are doubtful; see the notes after them.", "structure": {"origin_choice": 2, "cell": {"a": 7.401}, "sites": [["Si", "8a", 0.125, 0.125, 0.125], ["O", "16c", 0, 0, 0]], "relaxed_in": "r²SCAN", "starting_structure": "a calculated one from the Materials Project"}, "values": {"electron_frohlich_coupling": null, "electron_polaron_binding_meV": null, "electron_polaron_mass_m_e": null, "hole_frohlich_coupling": null, "hole_polaron_binding_meV": null, "hole_polaron_mass_m_e": null, "mean_longitudinal_polar_phonon_meV": null}, "ground_state": {"method": "r²SCAN", "program": "dft", "energy_above_hull_meV_per_atom": 25, "magnetic_order": "none"}, "notes_on_the_results": {"notes": ["A vibration at Γ is imaginary, at 88i cm⁻¹, so the crystal would distort. That vibration's kinetic energy is 100% O.", "ε∞ is 2.01. What follows is for the undistorted crystal, and leaves out any vibration that stays imaginary with the long wave's own field. By the others, 1/ε∞ − 1/ε₀, as a mean over directions, is 0.224. The longitudinal polar modes that screen most lie between 64 and 160 meV. Of all this, only ε∞ counts as a value.", "Electrons, at Γ: the conductivity mass is 0.61, and α uses ⟨√m⟩² = 0.61. Summed over the polar modes, α is 2.06, and with a mean phonon of 103 meV the length √(ħ/2mω) is 7.8 Å. The polaron is bound by 220 meV, and its mass is 0.91. None of these numbers for the electrons counts as a value, since the crystal would distort.", "Holes, at L: the conductivity mass is 1.8, and α uses ⟨√m⟩² = 2.2. Summed over the polar modes, α is 3.94, and with a mean phonon of 103 meV the length √(ħ/2mω) is 4.1 Å. The polaron is bound by 432 meV, and its mass is 9.1. With the band's anisotropy, the coupling is taken to add to the polaron's mass as α = 5.56 would in a round band. By direction and band, the masses run from about 1.1 to 20 or more, so one mass stands for them only roughly. The polaron's mass is unsure, since at so strong a coupling it rises steeply with any error in α, and the carrier may trap itself. None of these numbers for the holes counts as a value, since the crystal would distort.", "The remaining notes are on the crystal's structure and ground state.", "The crystal lies 25 meV per atom above another structure of this formula, a measured one (COD 9005017) in space group P3_221."]}, "run_times": {"this_property": ["r²SCAN DFPT Γ-point phonons, permittivity and Born charges with their ground state (6 atoms, 5×5×5 k-mesh, 5×5×5 k-mesh for the density and further k-points of its own for the field's response): 15 s on 4 vCPUs (AMD EPYC).", "r²SCAN single point with band energies, 2 runs (6 atoms, 5×5×5 k-mesh): 5 s (bands at 49 k-points) and 5 s (bands at 42 k-points) on 4 vCPUs (AMD EPYC).", "Together these used 1.7 vCPU-minutes."]}}